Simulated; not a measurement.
{"formula": "Sr3Zn2Ga4", "space_group": "P-6m2", "property": "optical response and colour of a metal", "method": {"name": "r²SCAN", "program": "dft", "known_error": "In our tests on 21 metals, its reflectance near 633 nm missed the measured one by 4 percentage points in the median, but by 19 to 28 in copper, TiN and AuAl₂, and in an earlier test by 38 in VN."}, "notes": ["The spectrum is that of independent particles, without local fields or spin–orbit coupling. The free electrons' damping isn't calculated, but taken as 0.1 eV. The transitions between bands are smeared by 0.1 eV, and their lifetimes, which would smooth peaks and dips, are left out.", "A reflectance is a flat surface's at normal incidence, and the colour is that of its mirror reflection in daylight. They and ε are means over polarisations. The film is free-standing and has that mean ε, and the sunlight is AM1.5G. The sphere is far smaller than the wavelength, and a value for a range is a mean over photon energy. The dip is the lowest clear local minimum from 390 to 750 nm, and its place is only rough.", "The lowest plasmon is taken as the first energy at which ε₁ rises through zero with an ε₂ under 2, or under 5 if that zero is sharp. The strongest peak of energy loss can lie far higher. Over 8 eV ε₁ often grazes zero, so the plasmon can be many eV wide, and another zero could have counted. Its energy hasn't been tested against measurement."], "values": {"unscreened_plasma_energy_of_free_electrons_eV": 3.85, "least_unscreened_plasma_energy_over_polarisations_eV": 0.88, "polarisation_of_plasmon_and_onset": "across c", "lowest_plasmon_eV": 11.17, "interband_onset_eV": null, "reflectance_percent": {"450 nm": 37, "550 nm": 54, "633 nm": 50, "650 nm": 47}, "permittivity_at_633_nm": {"ε1": 0.14, "ε2": 18}, "dip_in_reflectance": {"wavelength_nm": 460, "reflectance_percent": 35}, "interband_ε2": {"0.5 eV": 45, "0.75 eV": 20, "1 eV": 21, "1.25 eV": 16, "1.5 eV": 16, "2 eV": 19, "3 eV": 8.9, "5 eV": 5.8}, "colour_CIELAB": {"L*": 77, "a*": -4, "b*": 16, "C*": 17}, "sunlight_absorbed_by_an_opaque_piece_percent": 46, "daylight_through_a_10_nm_film_percent": 38, "width_of_hyperbolic_range_eV": 0.0, "absorption_of_a_small_sphere_in_water_um2_per_um3": {"400 to 700 nm": 22, "700 to 1350 nm": 7.2}, "mean_interband_ε2_from_800_to_2500_nm": 21}, "structure": {"cell": {"a": 4.336, "c": 28.359}, "sites": [["Sr", "2g", 0, 0, 0.0837], ["Sr", "2g", 0, 0, 0.2513], ["Sr", "2g", 0, 0, 0.4154], ["Zn", "1c", "1/3", "2/3", 0], ["Zn", "1e", "2/3", "1/3", 0], ["Zn", "2h", "1/3", "2/3", 0.3334], ["Ga", "1d", "1/3", "2/3", 0.5], ["Ga", "1f", "2/3", "1/3", 0.5], ["Ga", "2h", "1/3", "2/3", 0.1662], ["Ga", "2i", "2/3", "1/3", 0.1675], ["Ga", "2i", "2/3", "1/3", 0.3331]], "relaxed_in": "r²SCAN", "starting_structure": "a calculated one from the Alexandria database"}, "ground_state": {"method": "r²SCAN", "program": "dft", "energy_above_hull_meV_per_atom": 17, "magnetic_order": "none"}, "notes_on_the_results": {"notes": ["The free electrons' plasma energy is 3.85 eV (4.7 across c and 0.9 along c). The plasmon is given for light polarised across c, where the crystal conducts best. That polarisation's ε₁ first rises through zero at 1.83 eV, but with an ε₂ of 13 that is too damped to count as a plasmon. The lowest zero that is sharp, or has little loss, is the plasmon at 11.17 eV.", "Up to 8 eV, the mean ε₂ of the transitions between bands has local peaks of 19 at 2.0 eV and 9.0 at 3.3 eV. For light polarised across c, the ε₂ of the transitions between bands is already over 1 at 0.3 eV, the lowest energy that is looked at, so no onset is given. A clear window, in which it stays under 1 just above the plasmon, is looked for only where the plasmon lies under 5 eV.", "At 633 nm, by axis, ε is 0.05 + 22i across c and 0.33 + 9.0i along c. Depending on the polarisation, it reflects 55% across c and 40% along c, a contrast of 16 points by the unrounded values.", "Between 0.5 and 5 eV, a small sphere of it in water absorbs with its most prominent peak at 2.56 eV, where its cross-section for each volume is 33 μm² per μm³ and ε is −3.2 + 6.6i for the polarisation that absorbs most. By 5 eV that cross-section has risen further, to 93. The sphere's plasmon needs ε₁ near −3.5 and a small ε₂.", "From 1.96 eV to 5.52 eV, ε₁ is negative for one polarisation and positive for another, and that is the widest of several such stretches. But to count as hyperbolic it has to be larger in size than ε₂ in both, and no such range is 0.05 eV wide. Within that stretch it comes nearest at 2.47 eV, where ε is −5.4 + 7.1i across c and 3.0 + 4.1i along c."]}, "run_times": {"this_property": ["r²SCAN single point with independent-particle optics (18 atoms, 200 k-points, 265 bands, k·p interpolation between the k-points): 9.2 min on 4 vCPUs (Intel Xeon)."]}}